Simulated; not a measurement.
{"formula": "TmCo3B2", "space_group": "P6/mmm", "property": "magnetic ground state among collinear orders", "method": {"name": "r²SCAN", "program": "our DFT code", "known_error": "On metals of V to Ni other than oxides and halides in our tests, it told rightly whether a magnet has a net moment or is an antiferromagnet in 82 of 96, made strong magnets' net moments 14% too large on average, and gave moments to 13 of 22 that have no magnetic order. Its competing phases and elements may have used one too. Put on one zero, their energies agreed within 0.13 meV per atom in nine of ten, but about one magnetic run in fifty ended in another state."}, "notes": ["The moments are spins alone, and a site's is that within a sphere whose radius is about 0.4 of its atom's shortest bond.", "Moments that are too large can reverse the polarisation's sign, as they do in iron.", "Tm is calculated as trivalent, with its 4f electrons held in the core, so their moment and levels are left out. Its PAW file is pslibrary's, regenerated with an added f projector that was set by agreement with VASP.", "r²SCAN puts the magnetic metals Cr, Fe and Co too low in energy beside many of their compounds, so one that has been made can seem unstable, most of all where that element is among its competing phases.", "In our tests r²SCAN made most magnetic metals' net moments too large, a few by over half. A weak moment can be several times too large, and even a large one may not be real."], "caution": "Some of these results are doubtful; see the notes after them.", "structure": {"cell": {"a": 4.984, "c": 2.927}, "sites": [["Tm", "1a", 0, 0, 0], ["Co", "3g", 0.5, 0, 0.5], ["B", "2c", "1/3", "2/3", 0]], "relaxed_in": "r²SCAN", "starting_structure": "a measured one from the Crystallography Open Database"}, "values": {"magnetic_order_without_4f_moments": "ferrimagnetic", "kind_of_order_is_decided_in_this_method": false, "net_moment_without_4f_moments_μB_per_formula_unit": 0.27, "magnetisation_without_4f_moments_T": 0.05, "site_moments_without_4f_moments_μB": {"Co": [0.46, -0.58]}, "spin_polarisation_at_fermi_level_percent_without_4f_moments": -5, "list_of_orders": [{"order": "the ground state's order (spins opposed in 2/3 of the Co–Co pairs at 2.49 Å)", "energy_meV_per_magnetic_atom": -9.4}, {"order": "spins opposed in 1/3 of the Co–Co pairs at 2.49 Å", "energy_meV_per_magnetic_atom": -7.0}, {"order": "parallel spins (0.4 μB on Co)", "energy_meV_per_magnetic_atom": 0}, {"order": "no moments", "energy_meV_per_magnetic_atom": 18.2}]}, "ground_state": {"method": "r²SCAN", "program": "our DFT code", "energy_above_hull_meV_per_atom": 8}, "notes_on_the_results": {"notes": ["Another order lies about as low in the rougher runs, and the net moment is small, so the kind of order isn't decided.", "By their coarse meshes of k-points, the list's energies can be several meV off.", "The polarisation is averaged over about 0.1 eV, and is negative since it favours the minority spin.", "Spins are opposed in 2/3 of the Co–Co pairs at 2.49 Å and in none at 2.93 Å.", "This is the lowest state found from seven collinear starts. The list's distances and energies, per Co, are from rougher runs with fewer k-points, on the structure relaxed from parallel spins. With the two compared states relaxed and with the full k-points, this state lies 8.8 meV per Co below parallel spins."]}}